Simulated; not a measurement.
{"formula": "K2RaSnTe4", "space_group": "I-42m", "property": "band gap", "method": {"name": "HSE06, without phonons or spin–orbit coupling, but for the values that name the coupling", "program": "dft", "known_error": "In our tests on 150 semiconductors to which it gave 1 to 4 eV, HSE06 missed the measured gap by 0.3 eV on average, and was up to about 1 eV too narrow in ionic ones."}, "notes": ["The change that spin–orbit coupling makes to the gap is from HSE06 made self-consistent with it.", "In our tests on 16 gaps under 4 eV, HSE06 with the coupling was 0.2 eV narrower than measured on average, and it can be 1 eV narrower in an ionic crystal.", "Coordinates of k are in the reciprocal axes of the conventional cell.", "The remaining notes are on the crystal's structure and ground state.", "Nearly all the compounds of Ra from which the hull is built are copies of like elements' compounds, so a missing competing phase is likelier than usual."], "structure": {"cell": {"a": 8.426, "c": 8.512}, "sites": [["K", "4c", 0, 0.5, 0], ["Ra", "2a", 0, 0, 0], ["Sn", "2b", 0, 0, 0.5], ["Te", "8i", 0.193, 0.193, 0.3139]], "relaxed_in": "r²SCAN+rVV10", "starting_structure": "a calculated one, made by putting other elements into a structure from the Materials Project or the Crystallography Open Database, with its cell estimated from like compounds, by learned potentials and a fit to DFT's volumes"}, "values": {"band_gap_eV": 1.57, "gap_type": "direct", "valence_top_at": "zone-boundary point k = (0, 0, 1)", "conduction_bottom_at": "zone-boundary point k = (0, 0, 1)", "least_direct_gap_eV": 1.57, "band_gap_with_spin_orbit_eV": 1.43, "gap_type_with_spin_orbit": "indirect", "least_direct_gap_with_spin_orbit_eV": 1.53}, "ground_state": {"method": "r²SCAN+rVV10", "program": "dft", "energy_above_hull_meV_per_atom": 0, "band_gap_eV": 1.13, "band_gap_with_spin_orbit_eV": 1.06, "magnetic_order": "none"}, "run_times": {"this_property": ["HSE06 single point with band energies (8 atoms, 4×4×4 k-mesh, bands at 1 k-point): 38 s on 32 vCPUs (Intel Xeon).", "HSE06 single point (8 atoms, 16 k-points): 6 s on 16 vCPUs (AMD EPYC).", "HSE06+SOC single point (8 atoms, 16 k-points): 80 s on 32 vCPUs (AMD EPYC).", "Together these used 65 vCPU-minutes."]}}